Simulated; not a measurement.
{"formula": "KZrF5·H2O", "space_group": "P2_1/c", "property": "electric field gradients and quadrupole couplings", "method": {"name": "r²SCAN", "program": "dft", "known_error": "In our tests on 74 crystals, 83 quadrupole couplings of various elements lay typically 10% from the measured ones, and within 25% four times in five, though small ones can be far off."}, "notes": ["The gradients are for atoms at rest. Vzz is the tensor's principal value of largest size. A coupling is the size of eQVzz/h, for the isotope's tabulated quadrupole moment Q (Stone, IAEA, INDC(NDS)-0833, 2021). A site's number counts its element's sites in the structure's order.", "Our tests had no ²H. Where water or a CH₃, NH₃ or NH₄ group turns, a measured coupling is an average, and can be far smaller.", "The remaining notes are on the crystal's structure and ground state.", "The gap of a halide in r²SCAN is typically 25 to 35% too narrow, by our tests."], "caution": "Some of these results are doubtful; see the notes after them.", "values": {"sites": {"K1": {"Vzz_1e21_V_per_m2": -0.44, "asymmetry": 0.56, "Vzz_axis": "towards a neighbouring F", "isotope": "39K", "quadrupole_coupling_size_MHz": 0.643, "highest_NQR_line_MHz": 0.338}, "K2": {"Vzz_1e21_V_per_m2": 1.36, "asymmetry": 0.85, "Vzz_axis": "at 88° to its shortest bond (to F)", "isotope": "39K", "quadrupole_coupling_size_MHz": 1.99, "highest_NQR_line_MHz": 1.1}, "Zr1": {"Vzz_1e21_V_per_m2": -8.2, "asymmetry": 0.61, "isotope": "91Zr", "quadrupole_coupling_size_MHz": 34.9, "highest_NQR_line_MHz": 9.85}, "Zr2": {"Vzz_1e21_V_per_m2": -6.76, "asymmetry": 0.72, "isotope": "91Zr", "quadrupole_coupling_size_MHz": 28.8, "highest_NQR_line_MHz": 7.97}, "O1": {"Vzz_1e21_V_per_m2": -13.7, "asymmetry": 0.73, "isotope": "17O", "quadrupole_coupling_size_MHz": 8.47, "highest_NQR_line_MHz": 2.34}, "O2": {"Vzz_1e21_V_per_m2": -13.7, "asymmetry": 0.7, "isotope": "17O", "quadrupole_coupling_size_MHz": 8.51, "highest_NQR_line_MHz": 2.37}, "H1": {"Vzz_1e21_V_per_m2": 3.37, "asymmetry": 0.12, "isotope": "2H", "quadrupole_coupling_size_MHz": 0.233, "highest_NQR_line_MHz": 0.182}, "H2": {"Vzz_1e21_V_per_m2": 3.81, "asymmetry": 0.09, "isotope": "2H", "quadrupole_coupling_size_MHz": 0.264, "highest_NQR_line_MHz": 0.204}, "H3": {"Vzz_1e21_V_per_m2": 3.9, "asymmetry": 0.08, "isotope": "2H", "quadrupole_coupling_size_MHz": 0.269, "highest_NQR_line_MHz": 0.208}, "H4": {"Vzz_1e21_V_per_m2": 3.19, "asymmetry": 0.13, "isotope": "2H", "quadrupole_coupling_size_MHz": 0.221, "highest_NQR_line_MHz": 0.173}, "F1": {"Vzz_1e21_V_per_m2": 5.67, "asymmetry": 0.6}, "F2": {"Vzz_1e21_V_per_m2": 4.34, "asymmetry": 0.65}, "F3": {"Vzz_1e21_V_per_m2": 4.55, "asymmetry": 0.85}, "F4": {"Vzz_1e21_V_per_m2": -4.24, "asymmetry": 0.94}, "F5": {"Vzz_1e21_V_per_m2": 10.2, "asymmetry": 0.14}, "F6": {"Vzz_1e21_V_per_m2": -5.66, "asymmetry": 0.5}, "F7": {"Vzz_1e21_V_per_m2": 4.2, "asymmetry": 0.92}, "F8": {"Vzz_1e21_V_per_m2": 4.42, "asymmetry": 0.87}, "F9": {"Vzz_1e21_V_per_m2": 4.49, "asymmetry": 0.77}, "F10": {"Vzz_1e21_V_per_m2": 5.54, "asymmetry": 0.51}}}, "structure": {"cell": {"a": 7.615, "b": 12.06, "c": 11.027, "beta": 99.06}, "sites": [["K", "4e", 0.2046, 0.0237, 0.38], ["K", "4e", 0.2967, 0.0387, 0.8549], ["Zr", "4e", 0.0301, 0.243, 0.6094], ["Zr", "4e", 0.4769, 0.2344, 0.6234], ["O", "4e", 0.1198, 0.6418, 0.5383], ["O", "4e", 0.3721, 0.6557, 0.2232], ["H", "4e", 0.0868, 0.6446, 0.6207], ["H", "4e", 0.2487, 0.6446, 0.5463], ["H", "4e", 0.2433, 0.6601, 0.2054], ["H", "4e", 0.4172, 0.6502, 0.1446], ["F", "4e", 0.0111, 0.1422, 0.7544], ["F", "4e", 0.0315, 0.6241, 0.2936], ["F", "4e", 0.0526, 0.6306, 0.0219], ["F", "4e", 0.2191, 0.2025, 0.004], ["F", "4e", 0.2472, 0.721, 0.8857], ["F", "4e", 0.2509, 0.1232, 0.6172], ["F", "4e", 0.29, 0.2027, 0.2287], ["F", "4e", 0.4367, 0.6163, 0.7537], ["F", "4e", 0.4633, 0.6302, 0.4731], ["F", "4e", 0.4887, 0.1366, 0.4759]], "relaxed_in": "r²SCAN", "starting_structure": "a calculated one from the Materials Project"}, "ground_state": {"method": "r²SCAN", "program": "dft", "energy_above_hull_meV_per_atom": 1, "magnetic_order": "none"}, "notes_on_the_results": {"notes": ["Where the asymmetry is near 1, Vzz's sign and axis say little."]}, "run_times": {"this_property": ["r²SCAN single point with electric field gradients (80 atoms, 45 k-points): 52 s on 16 vCPUs (Intel Xeon)."]}}